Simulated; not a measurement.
{"formula": "BaP5", "space_group": "P2_1/m", "property": "orbital make-up of the electronic states", "method": {"name": "r²SCAN+rVV10, with Löwdin's projections of the states", "program": "our DFT code", "known_error": "In our tests on 61 crystals, our DFT code and VASP agreed within 0.05 eV on a centre and 1 point on a share nine times in ten, but another choice of orbitals often changes a share by 10 to 60% of itself, and typically moves a centre by 0.1 eV, or by 0.3 for an early metal's d and 0.7 for a metal's p."}, "notes": ["Our DFT code projects the states on free atoms' orbitals, made orthogonal by Löwdin's method, and our own script averages over energy, so counts and shares are approximate.", "A shell's centre is the mean energy of the middle 80% of its filled states, over all its element's atoms, and its marks are the means around their 10% and 90% points. Its count includes its share of the bonds, so a formally empty shell has one too.", "Energies are from the Fermi level, and states are counted down to −17 eV. A shell may have gaps between its marks, so its centre is a mean and needn't be a level. Weight in a distant band can pull a mark far out, and the centre too.", "Densities of states are of both spins, and are converged to about 5%, except beside narrow peaks and in dips. Those at the Fermi level are averaged over about 0.1 eV, so beside a steep edge they take in its tail.", "The rest of the states lies in shells that aren't named, such as most elements' outer s, or in no orbital, as between the atoms. Most metals' empty p shells aren't projected on, so their neighbours' counts and shares take in part of that weight.", "The empty d shell of Ba is projected on for the shares, and not for the counts.", "The d shell of Ba is wide enough to take in part of the neighbours' states, so its weight at the Fermi level can be too high.", "These states are calculated without spin–orbit coupling, which would split Ba 5p."], "structure": {"cell": {"a": 5.315, "b": 9.767, "c": 5.808, "beta": 105.8}, "sites": [["Ba", "2e", 0.066, 0.25, 0.3867], ["P", "2e", 0.3207, 0.25, 0.947], ["P", "4f", 0.3359, 0.5575, 0.4001], ["P", "4f", 0.3868, 0.5896, 0.0365]], "relaxed_in": "r²SCAN+rVV10", "starting_structure": "a calculated one from the Alexandria database"}, "values": {"filled_shells": {"Ba 5p": {"electrons_per_atom": 6.0, "centre_eV": -12.84, "lower_mark_eV": -13.3, "upper_mark_eV": -11.8}, "P 3p": {"electrons_per_atom": 3.6, "centre_eV": -3.68, "lower_mark_eV": -9.8, "upper_mark_eV": -0.8}}, "states_at_the_fermi_level_per_eV_per_atom": 0.33, "mean_states_per_eV_per_atom_in_ranges_from_the_fermi_level": {"−1.5 to 0 eV": 0.43, "−0.3 to 0 eV": 0.35, "0 to 0.3 eV": 0.28, "0 to 1.5 eV": 0.14}, "shares_at_the_fermi_level_percent": {"P 3p": 84, "Ba 5d": 9, "the rest": 7}, "states_at_the_fermi_level_per_eV_per_atom_of_its_element": {"Ba 5d": 0.18, "P 3p": 0.33}}, "ground_state": {"method": "r²SCAN+rVV10", "program": "our DFT code", "energy_above_hull_meV_per_atom": 82, "magnetic_order": "none"}, "notes_on_the_results": {"notes": ["Within 1.5 eV of the Fermi level the density of states, per eV and atom and averaged over about 0.1 eV, is highest (0.70) at the lower end of that range. Within 1.5 eV of the Fermi level it is lowest (0.005) at +0.95 eV."]}, "run_times": {"this_property": ["Our DFT code, r²SCAN+rVV10 single point with density of states, 2 runs (12 atoms, 196 k-points, 1,092-point k-mesh for the density of states): 34 to 42 s each on 16 vCPUs (AMD EPYC).", "Of these, the runs added for the analysis of the shells (methods run: r²SCAN+rVV10) used 9.1 vCPU-minutes.", "Of these, the runs added for the analysis of the Fermi level (methods run: r²SCAN+rVV10) used 11 vCPU-minutes.", "A calculation may also rest on runs that weren't added for it."]}}